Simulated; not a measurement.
{"formula": "FeC6H2O4N2·2H2O", "space_group": "P-1", "property": "a calculation that gave no result", "of": {"calculation": "a Mössbauer calculation", "settings": {"element": "Fe"}}, "method": {"name": "a Mössbauer calculation, for the crystal as relaxed in r²SCAN+rVV10", "program": "dft"}, "notes": ["The remaining notes are on the crystal's structure and ground state.", "Without a U, the gap in r²SCAN+rVV10 of a compound with moments on an open d shell can be several times too narrow.", "r²SCAN+rVV10 can choose the wrong magnetic order, or give one to a crystal that really has none."], "structure": {"cell": {"a": 4.98, "b": 6.353, "c": 6.96, "alpha": 99.25, "beta": 103.41, "gamma": 111.9}, "sites": [["Fe", "1a", 0, 0, 0], ["C", "2i", 0.0964, 0.875, 0.3841], ["C", "2i", 0.1072, 0.8574, 0.5809], ["C", "2i", 0.2172, 0.7448, 0.2549], ["O", "2i", 0.1936, 0.7762, 0.0751], ["O", "2i", 0.3356, 0.6231, 0.328], ["O", "2i", 0.4326, 0.2899, 0.125], ["N", "2i", 0.0126, 0.9833, 0.6994], ["H", "2i", 0.2004, 0.7451, 0.6443], ["H", "2i", 0.4207, 0.6856, 0.9508], ["H", "2i", 0.4298, 0.4375, 0.1955]], "relaxed_in": "r²SCAN+rVV10", "starting_structure": "a measured one from the Crystallography Open Database"}, "ground_state": {"method": "r²SCAN+rVV10", "program": "dft", "energy_above_hull_meV_per_atom": 147, "magnetic_order": "antiferromagnetic"}, "notes_on_the_results": {"notes": ["The electrons settled in another state when they were calculated again.", "The remaining notes are on the crystal's structure and ground state.", "Its volume ends 8% smaller than in the measured structure from which it began. The calculation leaves out thermal and zero-point expansion."]}, "run_times": {"this_calculation": ["r²SCAN+rVV10 single point with electric field gradients, 3 runs (42 atoms, 280 k-points, spin-polarised): 2.2 to 2.9 min each on 16 vCPUs (AMD EPYC), summing to 7.9 min."]}}